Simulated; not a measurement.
{"formula": "Y6ZrS8", "space_group": "Fm-3m", "property": "band gap", "method": {"name": "HSE06, without phonons or spin–orbit coupling", "program": "dft", "known_error": "In our tests HSE06 left no gap in two magnets that are measured to have one of about 1 eV or more."}, "notes": ["The calculation keeps the crystal's symmetry, so it could miss a gap that needs orbitals or charges to order, or atoms to pair."], "caution": "The crystal's structure or ground state is in some doubt; see the notes after the results.", "values": {"band_gap_eV": 0.0, "sizes_of_the_largest_moments_within_atomic_spheres_μB": {"Zr": 0.6}}, "structure": {"cell": {"a": 10.96}, "sites": [["Y", "24d", 0, 0.25, 0.25], ["Zr", "4a", 0, 0, 0], ["S", "8c", 0.25, 0.25, 0.25], ["S", "24e", 0.2453, 0, 0]], "relaxed_in": "r²SCAN", "starting_structure": "a calculated one from the Alexandria database"}, "ground_state": {"method": "r²SCAN", "program": "dft", "energy_above_hull_meV_per_atom": 40, "band_gap_eV": 0.0, "magnetic_order": "antiferromagnetic"}, "notes_on_the_results": {"notes": ["The remaining notes are on the crystal's structure and ground state.", "DFT often gives a metal weak moments that the real one lacks, so this one's may not be real."]}, "run_times": {"this_property": ["HSE06 single point with band energies (30 atoms, 32 k-points, bands at 6 k-points, spin-polarised): 4.1 min on 32 vCPUs (AMD EPYC)."]}}